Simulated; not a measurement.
{"subject": "A step of wet etching: the Si–Si bond of SiH₂(OH)–Si(GeH₃)₃, attacked in water by OH⁻, with 3 further water molecules", "context": "The cluster is a free molecule that stands for one site of SiGe, with no lattice to hold it. The etchant is met in TMAH, KOH and ammonia baths. Clusters and etchants are crossed systematically, so this needn't be a workable etch, and one step's rate isn't a film's etch rate.", "cluster_smiles": "O[SiH2:1][Si:2]([GeH3])([GeH3])[GeH3]", "etchant_smiles": "[OH-:3]", "numbered_atoms": "1 is the centre, 2 leaves it, and 3 or an atom like it attacks. Protons on N, O, S and halogens are free to move, so the names are of the starting forms.", "total_charge": -1, "method": {"search": "A learned potential (OrbMol-v2), with a correction for the solvent that we fitted to DFT, searched at random for the complexes, intermediates and saddles, with protons passing directly or by way of the other molecules. It kept only paths on which the named etchant breaks the named bond, though a water may bind the centre too, and which leave the cluster's other bonds whole. So an attack by another of the molecules, on another bond or on a capping group may be faster. Most of that search ran on a quicker network that we taught to copy the potential, which then refined the lowest. All structures are closed shells, so no path by way of radicals, or of the solid's own electrons and holes, was searched.", "structures_and_vibrations": "B3LYP-D4 in PySCF, in a C-PCM continuum of water with SMD's radii (but at least 2 Å for metals), then converged the lowest candidates, followed each saddle downhill to both its ends by relaxations in short steps, and gave the vibrations, by differences of its forces. Its basis is def2-SVP on H to F, and def2-TZVP on heavier atoms without the main groups' f functions, with diffuse functions on N, chalcogens and halogens. Every structure, vibration and energy here is from DFT or beyond. ", "energies": "Final energies are single points by PySCF, in the def2-TZVPD basis with density fitting, in SMD's continuum of water at 25 °C, with SMD18's radii for Br and I and at least 2 Å for each metal. Elements past Kr have def2's scalar-relativistic core potentials, and there is no other relativity, no spin–orbit coupling and no counterpoise correction. The second continuum is C-PCM, with 1.2 times the van der Waals radii (1.32 Å for H, and at least 2.4 Å for metals) and no surface tensions. The values in a vacuum are on the same structures. There most ions with two or more negative charges don't bind their last electrons, which only the basis holds in. CCSD(T) is a composite estimate of its basis limit in a vacuum, with ωB97M-V's solvation energy added: Hartree–Fock in quadruple zeta, MP2's correlation extrapolated from triple and quadruple zeta (both by PySCF), and Psi4's DLPNO-CCSD(T) less its local MP2 in triple zeta, with its normal cut-offs, but for a tight one on pairs and looser ones on triples. The bases are jun-cc-pV(n+d)Z for H, B to F and Al to Cl, cc-pwCVnZ for the d block, and aug-cc-pwCVnZ less its highest diffuse shell for the heavier p block, with core potentials from Cu on. The d block's outer cores and the heavier p block's d shells are correlated, and other cores are frozen. On 14 small reactions of ours, the local approximation was 0.014 eV (0.6% of their mean size) from canonical CCSD(T) on average, and at most 0.04 eV (3%), and bound every complex a little too weakly.", "charges_and_bond_orders": "Charges, Wiberg's bond orders (both in intrinsic atomic orbitals) and frontier levels are ωB97M-V's in SMD. Atoms are numbered by their lines in that point's own structure, and angles are in degrees.", "free_energies": "A free energy adds to each method's energy the zero-point and thermal terms of a rigid rotor and harmonic oscillator, with Grimme's free-rotor entropy for soft modes, at 1 mol/L. Each state is the lowest arrangement that was found for it, with no symmetry number or entropy of conformers, so values are for one bond. Changes of conformer and of hydrogen bonds, the moves of protons away from an intermediate's centre or within the reactants' and products' complexes, and a metal's uptake of water are all taken to be fast.", "barriers_and_rates": "The barrier is the largest rise in free energy along the path, from the separate reactants, their complex, or any intermediate that is reached before that rise's top. B3LYP-D4, with estimated thermal terms, judges which minima off the path are so reached. But where such a minimum seemed deep enough to raise the barrier, and its way in lay within about 30 kJ/mol of that top, ωB97M-V at 25 °C settles it for all methods. Every method's barrier is along the path that is lowest by ωB97M-V, which needn't be its own lowest. Rates are Eyring's, with no tunnelling or recrossing. The continuum is that of pure water at 25 °C at every temperature, which is a rough stand-in for a hot or concentrated bath, and its own entropy is counted in the energy. Bringing molecules together costs a gas's entropy here, so a barrier from the separate reactants probably grows too fast with temperature, by roughly 15 kJ/mol in 100 K, and these rates give no reliable activation energy."}, "known_errors": "These calculations missed their check against measurements, in every method. On 31 measured rates of molecules in water, ωB97M-V's barriers are 13 kJ/mol (17%) off on average, which is over a hundredfold in rate. It orders 49 of 53 clearly different pairs of molecules' rates rightly, but its differences are about as far off as the measured ones are large. Against 19 etch rates of Si, Ge and their compounds, each taken as one site's barrier, it's 27 kJ/mol (30%) off, and orders only 16 of 21 clear pairs rightly, so it doesn't predict selectivities. Its 22 activation energies are 30 kJ/mol (51%) too low on average. No molecule tested an oxidation, fluoride's attack on Si, or any bond of Si or Ge but Si–O, and nothing tested HfO₂, ZrO₂, a low-k film or any III–V compound but AlN. For Si–Si and Si–H bonds, ωB97M-V's barriers are 4 kJ/mol (5%) off on average against five etch rates of silicon, in baths with no oxidant. Water's own path also runs in such a bath, so a barrier above water's doesn't mean that this etchant slows the step. In our own tests, three new searches in place of the one, with an earlier and less thorough way of following them up, moved 102 barriers by 4 kJ/mol (6%) on average, 13 of them by over 10, and by at most 26. Converging and vibrating the structures again in a triple-zeta basis on every atom moved 21 smaller cases' barriers by 1.2 kJ/mol (1.4%) on average, and by at most 4. The forces leave out the grid's response. Adding it, on a finer grid, moved 34 structures' free energies by 0.3 kJ/mol on average (0.4% of a typical barrier), and by at most 3.", "separate_reactants": {"about": "The zero of every level is the cluster alone at 1 mol/L, and the etchant together with its waters at 1 mol/L, each in the continuum.", "cluster": {"centre": "Si2", "centre's_charge": 0.9, "centre's_neighbours": [{"atoms": "Si2–Si3", "group": "Si(Ge)(Ge)(Ge), which leaves", "length_ang": 2.341, "bond_order": 0.95, "charge": -0.11}, {"atoms": "Si2–O1", "group": "OH", "length_ang": 1.671, "bond_order": 0.75, "charge": -0.91, "hydrogen_bonds_accepted": 0, "angle_from_the_leaving_atom": 112}, {"atoms": "Si2–H8", "group": "H", "length_ang": 1.484, "bond_order": 0.93, "charge": -0.15, "angle_from_the_leaving_atom": 112}, {"atoms": "Si2–H9", "group": "H", "length_ang": 1.49, "bond_order": 0.9, "charge": -0.17, "angle_from_the_leaving_atom": 110}], "highest_filled_eV": -9.312, "lowest_empty_eV": 0.725, "imaginary_modes_counted_as_real_per_cm": ["11i"]}, "etchant_with_its_waters": {"molecules": "OH⁻ + 3 H₂O", "highest_filled_eV": -9.85}}, "mechanism": "associative: the centre takes a new group, and the bond breaks afterwards", "lowest_path_found": [{"point": "the reactants' complex", "molecules": "Ge₃Si₂H₁₁O⁻ + 4 H₂O", "free_energy_at_25_C_kJ_per_mol": {"ωB97M-V": -10.8, "PBE0-D3(BJ)": -12.7, "r²SCAN-D4": -14.5, "LC-ωPBE-D3(BJ)": -6.7, "ωB97M-V in C-PCM": -10.5}, "energy_without_thermal_terms_by_ωB97M-V_kJ_per_mol": -82.6, "centre": "Si2", "centre's_charge": 0.9, "centre's_neighbours": [{"atoms": "Si2–Si3", "group": "Si(Ge)(Ge)(Ge), which leaves", "length_ang": 2.357, "bond_order": 0.91, "charge": -0.11}, {"atoms": "Si2–O1", "group": "O", "length_ang": 1.614, "bond_order": 0.9, "charge": -1.03, "hydrogen_bonds_accepted": 3, "angle_from_the_leaving_atom": 112}, {"atoms": "Si2–H12", "group": "H", "length_ang": 1.5, "bond_order": 0.88, "charge": -0.2, "angle_from_the_leaving_atom": 106}, {"atoms": "Si2–H13", "group": "H", "length_ang": 1.499, "bond_order": 0.88, "charge": -0.19, "angle_from_the_leaving_atom": 108}]}, {"point": "saddle 1", "what": "Between the two ends of its descents, Si2–O8 forms.", "unstable_mode_per_cm": "92i", "that_mode_mostly_changes": ["Si2–O8"], "free_energy_at_25_C_kJ_per_mol": {"ωB97M-V": 39.8, "PBE0-D3(BJ)": 45.6, "r²SCAN-D4": 38.1, "LC-ωPBE-D3(BJ)": 47.3, "ωB97M-V in C-PCM": 36.0}, "energy_without_thermal_terms_by_ωB97M-V_kJ_per_mol": -37.1, "centre": "Si2", "centre's_charge": 0.91, "centre's_neighbours": [{"atoms": "Si2–Si3", "group": "Si(Ge)(Ge)(Ge), which leaves", "length_ang": 2.343, "bond_order": 0.93, "charge": -0.08}, {"atoms": "Si2–O1", "group": "OH", "length_ang": 1.674, "bond_order": 0.74, "charge": -0.9, "hydrogen_bonds_accepted": 0, "angle_from_the_leaving_atom": 118}, {"atoms": "Si2–O8", "group": "OH", "length_ang": 2.545, "bond_order": 0.13, "charge": -0.92, "hydrogen_bonds_accepted": 2, "angle_from_the_leaving_atom": 80}, {"atoms": "Si2–H12", "group": "H", "length_ang": 1.485, "bond_order": 0.89, "charge": -0.18, "angle_from_the_leaving_atom": 114}, {"atoms": "Si2–H13", "group": "H", "length_ang": 1.505, "bond_order": 0.86, "charge": -0.21, "angle_from_the_leaving_atom": 104}]}, {"point": "intermediate 1", "what": "an adduct", "molecules": "Ge₃Si₂H₁₃O₂⁻ + 3 H₂O", "free_energy_at_25_C_kJ_per_mol": {"ωB97M-V": 9.9, "PBE0-D3(BJ)": 17.9, "r²SCAN-D4": 15.7, "LC-ωPBE-D3(BJ)": 18.0, "ωB97M-V in C-PCM": 8.0}, "energy_without_thermal_terms_by_ωB97M-V_kJ_per_mol": -74.7, "centre": "Si2", "centre's_charge": 0.95, "centre's_neighbours": [{"atoms": "Si2–Si3", "group": "Si(Ge)(Ge)(Ge), which leaves", "length_ang": 2.388, "bond_order": 0.87, "charge": -0.11}, {"atoms": "Si2–O1", "group": "OH", "length_ang": 1.839, "bond_order": 0.49, "charge": -0.92, "hydrogen_bonds_accepted": 1, "angle_from_the_leaving_atom": 93}, {"atoms": "Si2–O9", "group": "OH", "length_ang": 1.84, "bond_order": 0.49, "charge": -0.92, "hydrogen_bonds_accepted": 1, "angle_from_the_leaving_atom": 91}, {"atoms": "Si2–H12", "group": "H", "length_ang": 1.487, "bond_order": 0.88, "charge": -0.2, "angle_from_the_leaving_atom": 126}, {"atoms": "Si2–H13", "group": "H", "length_ang": 1.497, "bond_order": 0.88, "charge": -0.21, "angle_from_the_leaving_atom": 113}]}, {"point": "saddle 2", "what": "Between the two ends of its descents, Si2–Si3 breaks.", "unstable_mode_per_cm": "38i", "that_mode_mostly_changes": ["Si2–Si3"], "free_energy_at_25_C_kJ_per_mol": {"ωB97M-V": 4.3, "PBE0-D3(BJ)": 16.2, "r²SCAN-D4": 13.9, "LC-ωPBE-D3(BJ)": 32.2, "ωB97M-V in C-PCM": -5.5}, "energy_without_thermal_terms_by_ωB97M-V_kJ_per_mol": -75.1, "note": "By ωB97M-V, with the thermal terms, it lies under a neighbouring minimum, and so is no barrier from that side.", "centre": "Si2", "centre's_charge": 1.26, "centre's_neighbours": [{"atoms": "Si2–Si3", "group": "Si(Ge)(Ge)(Ge), which leaves", "length_ang": 2.988, "bond_order": 0.34, "charge": -0.27}, {"atoms": "Si2–O1", "group": "OH", "length_ang": 1.677, "bond_order": 0.69, "charge": -0.88, "hydrogen_bonds_accepted": 1, "angle_from_the_leaving_atom": 83}, {"atoms": "Si2–O8", "group": "OH", "length_ang": 1.713, "bond_order": 0.62, "charge": -0.92, "hydrogen_bonds_accepted": 1, "angle_from_the_leaving_atom": 175}, {"atoms": "Si2–H12", "group": "H", "length_ang": 1.475, "bond_order": 0.85, "charge": -0.21, "angle_from_the_leaving_atom": 74}, {"atoms": "Si2–H13", "group": "H", "length_ang": 1.476, "bond_order": 0.87, "charge": -0.2, "angle_from_the_leaving_atom": 82}]}, {"point": "intermediate 2", "what": "an intermediate with the bond broken and a new group on the centre", "molecules": "Ge₃SiH₉⁻ + SiH₄O₂ + 3 H₂O", "free_energy_at_25_C_kJ_per_mol": {"ωB97M-V": -37.5, "PBE0-D3(BJ)": -29.2, "r²SCAN-D4": -33.4, "LC-ωPBE-D3(BJ)": -7.0, "ωB97M-V in C-PCM": -52.0}, "energy_without_thermal_terms_by_ωB97M-V_kJ_per_mol": -114.1, "centre": "Si2", "centre's_charge": 1.37, "centre's_neighbours": [{"atoms": "Si2–Si3", "group": "Si(Ge)(Ge)(Ge), which leaves", "length_ang": 4.137, "bond_order": 0, "charge": -0.36}, {"atoms": "Si2–O1", "group": "OH", "length_ang": 1.656, "bond_order": 0.74, "charge": -0.9, "hydrogen_bonds_accepted": 1, "angle_from_the_leaving_atom": 48}, {"atoms": "Si2–O7", "group": "OH", "length_ang": 1.64, "bond_order": 0.79, "charge": -0.95, "hydrogen_bonds_accepted": 0, "angle_from_the_leaving_atom": 106}, {"atoms": "Si2–H12", "group": "H", "length_ang": 1.477, "bond_order": 0.89, "charge": -0.19, "angle_from_the_leaving_atom": 146}, {"atoms": "Si2–H13", "group": "H", "length_ang": 1.483, "bond_order": 0.86, "charge": -0.22, "angle_from_the_leaving_atom": 67}], "imaginary_modes_counted_as_real_per_cm": ["12i"]}, {"point": "saddle 3", "what": "Between the two ends of its descents, H26 moves from O7 to Si3.", "unstable_mode_per_cm": "1535i", "that_mode_mostly_changes": ["O7–H26", "Si3–H26"], "free_energy_at_25_C_kJ_per_mol": {"ωB97M-V": -17.0, "PBE0-D3(BJ)": -13.3, "r²SCAN-D4": -28.3, "LC-ωPBE-D3(BJ)": 3.0, "ωB97M-V in C-PCM": -25.5}, "energy_without_thermal_terms_by_ωB97M-V_kJ_per_mol": -80.4, "centre": "Si2", "centre's_charge": 1.35, "centre's_neighbours": [{"atoms": "Si2–Si3", "group": "Si(Ge)(Ge)(Ge), which leaves", "length_ang": 4.043, "bond_order": 0, "charge": -0.17}, {"atoms": "Si2–O1", "group": "OH", "length_ang": 1.658, "bond_order": 0.74, "charge": -0.96, "hydrogen_bonds_accepted": 0, "angle_from_the_leaving_atom": 112}, {"atoms": "Si2–O7", "group": "OH", "length_ang": 1.62, "bond_order": 0.86, "charge": -1.01, "hydrogen_bonds_accepted": 1, "angle_from_the_leaving_atom": 44}, {"atoms": "Si2–H12", "group": "H", "length_ang": 1.487, "bond_order": 0.87, "charge": -0.22, "angle_from_the_leaving_atom": 143}, {"atoms": "Si2–H13", "group": "H", "length_ang": 1.493, "bond_order": 0.84, "charge": -0.25, "angle_from_the_leaving_atom": 69}], "other_changing_bonds": [{"atoms": "Si3–H26", "length_ang": 1.778, "bond_order": 0.59}, {"atoms": "O7–H26", "length_ang": 1.316, "bond_order": 0.33}]}, {"point": "the products' complex", "molecules": "Ge₃SiH₁₀ + SiH₃O₂⁻ + 3 H₂O", "free_energy_at_25_C_kJ_per_mol": {"ωB97M-V": -97.6, "PBE0-D3(BJ)": -74.6, "r²SCAN-D4": -90.7, "LC-ωPBE-D3(BJ)": -82.2, "ωB97M-V in C-PCM": -92.4}, "energy_without_thermal_terms_by_ωB97M-V_kJ_per_mol": -164.4, "centre": "Si2", "centre's_charge": 1.34, "centre's_neighbours": [{"atoms": "Si2–Si3", "group": "SiH(Ge)(Ge)(Ge), which leaves", "length_ang": 4.108, "bond_order": 0, "charge": 0.12}, {"atoms": "Si2–O1", "group": "OH", "length_ang": 1.667, "bond_order": 0.72, "charge": -0.95, "hydrogen_bonds_accepted": 0}, {"atoms": "Si2–O7", "group": "O", "length_ang": 1.599, "bond_order": 0.95, "charge": -1.09, "hydrogen_bonds_accepted": 2}, {"atoms": "Si2–H12", "group": "H", "length_ang": 1.497, "bond_order": 0.84, "charge": -0.24}, {"atoms": "Si2–H13", "group": "H", "length_ang": 1.498, "bond_order": 0.81, "charge": -0.27}], "imaginary_modes_counted_as_real_per_cm": ["71i"]}], "barrier": {"at_25_C_kJ_per_mol": {"ωB97M-V": 50.7, "PBE0-D3(BJ)": 58.4, "r²SCAN-D4": 52.7, "LC-ωPBE-D3(BJ)": 53.9, "ωB97M-V in C-PCM": 46.6}, "range_over_the_methods_kJ_per_mol": 11.8, "that_range_as_percent_of_ωB97M-V's_barrier": 23, "by_ωB97M-V_it_runs": "from the reactants' complex to saddle 1", "its_parts_by_ωB97M-V_kJ_per_mol": {"energy_in_a_vacuum": 29.6, "the_continuum": 15.8, "zero_point_energy": -1.2, "thermal_enthalpy": -4.0, "minus_T_times_entropy": 10.4}, "the_same_rise_by_the_structures'_B3LYP-D4_kJ_per_mol": 64.1}, "rates": [{"celsius": 25, "barrier_by_ωB97M-V_kJ_per_mol": 50.7, "log10_of_the_rate_per_second_with_1_mol_per_L_of_etchant": {"ωB97M-V": 3.9, "PBE0-D3(BJ)": 2.6, "r²SCAN-D4": 3.6, "LC-ωPBE-D3(BJ)": 3.3, "ωB97M-V in C-PCM": 4.6}, "log10_of_the_dilute_rate_constant_from_the_separate_reactants_by_ωB97M-V_L_per_mol_s": 5.8}, {"celsius": 80, "barrier_by_ωB97M-V_kJ_per_mol": 52.1, "log10_of_the_rate_per_second_with_1_mol_per_L_of_etchant": {"ωB97M-V": 5.2, "PBE0-D3(BJ)": 4.0, "r²SCAN-D4": 4.9, "LC-ωPBE-D3(BJ)": 4.1, "ωB97M-V in C-PCM": 5.8}}], "net_reaction": {"about": "That bond's reaction with the neutral reagent, between separate molecules in the continuum with no explicit water, each at 1 mol/L but for water, which is pure. Against eight measured equilibria, ωB97M-V's net reactions are 28 kJ/mol (109%) too favourable for the four in which HF replaces a borate's OH, and 6 (47%) off on average for the rest.", "smiles": "O + O[SiH2][Si]([GeH3])([GeH3])[GeH3] >> O[SiH2]O + [GeH3][SiH]([GeH3])[GeH3]", "free_energy_at_25_C_kJ_per_mol": {"ωB97M-V": -103.3, "PBE0-D3(BJ)": -81.1, "r²SCAN-D4": -95.8, "LC-ωPBE-D3(BJ)": -87.2, "CCSD(T)": -98.3, "ωB97M-V in C-PCM": -108.3}, "energy_without_thermal_terms_by_ωB97M-V_kJ_per_mol": -84.7}, "other_saddles_or_held_points": {"about": "These are the structures' own B3LYP-D4 energies, with no thermal terms, above the reactants' complex. None is on the paths above.", "list": [{"between": ["the reactants' complex", "intermediate 2"], "is_a_saddle": true, "energy_kJ_per_mol": 83.9, "changing_bonds_ang": ["Si–Si 2.42", "Si–O 2.21", "O–H 1.36", "O–H 1.10"]}]}, "starts_in_the_search": 8907, "series": ["SiH₂(OH) bound to a larger piece of Si or SiGe, in which what changes is the group that leaves", "SiH₂(OH)–Si(GeH₃)₃ with each etchant"], "structures_ang": {"the separate cluster": ["O 2.427 1.069 -1.700", "Si 0.762 0.986 -1.816", "Si -0.188 -0.009 0.078", "Ge -2.569 -0.072 -0.149", "Ge 0.663 -2.236 0.282", "Ge 0.410 1.251 2.021", "H 2.909 0.254 -1.489", "H 0.333 2.397 -1.973", "H 0.366 0.236 -3.041", "H -3.146 1.354 -0.273", "H -2.982 -0.871 -1.404", "H -3.207 -0.745 1.084", "H 2.204 -2.222 0.387", "H 0.101 -2.924 1.544", "H 0.274 -3.086 -0.947", "H 1.944 1.315 2.180", "H -0.124 2.696 1.922", "H -0.178 0.606 3.294"], "the reactants' complex": ["O 0.271 -0.277 -1.793", "Si 1.314 0.675 -1.011", "Si 0.800 0.828 1.284", "Ge 1.883 2.707 2.293", "Ge -1.563 1.090 1.553", "Ge 1.453 -1.123 2.502", "O -2.167 0.640 -2.241", "O -0.564 -2.547 -0.735", "O -3.190 -1.850 -1.419", "O 0.845 -1.458 -4.092", "H -1.226 0.329 -2.063", "H 1.311 2.079 -1.538", "H 2.733 0.207 -1.132", "H 3.419 2.611 2.159", "H 1.551 2.808 3.798", "H 1.439 4.029 1.626", "H -2.113 2.187 0.611", "H -1.932 1.491 2.999", "H -2.309 -0.221 1.225", "H 0.679 -2.378 2.035", "H 2.960 -1.416 2.322", "H 1.186 -0.961 4.016", "H -2.343 1.299 -1.552", "H -0.364 -2.516 0.213", "H -0.207 -1.681 -1.102", "H -2.958 -0.944 -1.724", "H -2.322 -2.198 -1.113", "H 0.644 -1.008 -3.219", "H 0.770 -2.404 -3.902"], "saddle 1": ["O 1.844 1.278 0.343", "Si 0.236 1.683 0.111", "Si -1.019 0.396 -1.392", "Ge 0.097 -1.629 -1.998", "Ge -3.155 -0.169 -0.481", "Ge -1.412 1.637 -3.402", "O 2.020 -2.228 1.178", "O 0.119 -0.501 1.413", "O 3.381 -0.543 2.952", "O 0.856 0.441 3.693", "H 2.288 -2.219 0.247", "H -0.512 2.090 1.327", "H 0.446 2.985 -0.613", "H -0.236 -2.026 -3.456", "H -0.323 -2.805 -1.090", "H 1.631 -1.481 -1.898", "H -3.944 1.096 -0.073", "H -4.016 -0.945 -1.502", "H -3.009 -1.055 0.777", "H -2.147 2.968 -3.116", "H -0.085 1.994 -4.112", "H -2.274 0.845 -4.412", "H 3.027 -1.176 2.286", "H -0.782 -0.852 1.433", "H 1.212 -1.599 1.227", "H 2.565 -0.113 3.296", "H 1.946 0.438 0.818", "H 0.747 1.402 3.646", "H 0.500 0.085 2.796"], "intermediate 1": ["O 1.076 1.433 2.003", "Si -0.568 1.337 1.186", "Si 0.342 0.515 -0.862", "Ge 2.729 0.599 -1.048", "Ge -0.482 1.849 -2.675", "Ge -0.240 -1.721 -1.486", "O -2.865 -1.495 1.076", "O -0.687 -2.572 2.535", "O -2.280 1.060 0.571", "O 1.741 -1.147 2.302", "H 1.725 1.992 1.551", "H -0.973 0.502 2.349", "H -0.736 2.825 1.195", "H 3.423 -0.523 -0.238", "H 3.203 0.447 -2.513", "H 3.299 1.941 -0.527", "H -0.116 1.268 -4.061", "H 0.077 3.292 -2.627", "H -2.026 1.968 -2.627", "H -1.757 -1.892 -1.730", "H 0.181 -2.765 -0.429", "H 0.468 -2.107 -2.808", "H -2.906 -1.971 0.233", "H 0.124 -2.036 2.390", "H -1.392 -2.147 1.999", "H -2.682 -0.546 0.821", "H -2.495 1.457 -0.287", "H 2.250 -1.395 1.516", "H 1.567 -0.169 2.190"], "saddle 2": ["O 1.894 0.218 1.176", "Si 0.770 1.449 1.364", "Si -1.175 -0.725 0.714", "Ge -1.721 -0.495 -1.630", "Ge -0.965 -3.129 0.697", "Ge -3.419 -0.557 1.580", "O 3.199 2.955 -0.975", "O 1.915 2.704 1.576", "O 2.115 -1.208 -1.153", "O 1.682 1.151 -2.515", "H 2.806 0.506 1.351", "H 0.044 1.888 0.158", "H 0.007 1.461 2.627", "H -0.784 -1.316 -2.563", "H -1.552 0.975 -2.128", "H -3.160 -0.887 -2.085", "H -0.697 -3.736 2.106", "H 0.256 -3.582 -0.159", "H -2.157 -3.965 0.138", "H -3.513 -0.913 3.093", "H -4.513 -1.437 0.902", "H -3.982 0.893 1.492", "H 2.655 2.332 -1.508", "H 1.552 3.567 1.826", "H 2.801 2.927 -0.080", "H 1.991 -0.793 -0.267", "H 1.437 -1.898 -1.209", "H 1.780 0.266 -2.087", "H 0.736 1.353 -2.440"], "intermediate 2": ["O -2.226 0.140 1.175", "Si -2.463 1.777 1.089", "Si 0.954 -0.549 0.924", "Ge 1.985 -1.986 -0.718", "Ge 2.189 1.449 0.365", "Ge 2.366 -1.200 2.772", "O -2.716 2.300 -0.445", "O -3.108 -1.437 -0.921", "O -1.202 -0.796 -2.783", "O -0.809 1.842 -2.249", "H -2.853 -0.908 -0.129", "H -3.703 2.083 1.831", "H -1.281 2.445 1.687", "H 1.656 -3.491 -0.495", "H 3.539 -1.936 -0.833", "H 1.493 -1.703 -2.171", "H 1.758 2.082 -0.996", "H 3.738 1.324 0.236", "H 1.972 2.598 1.394", "H 2.187 -0.279 4.015", "H 2.045 -2.629 3.299", "H 3.905 -1.216 2.519", "H -0.912 0.876 -2.458", "H -1.862 -1.091 -2.106", "H -0.379 -1.261 -2.557", "H 0.067 1.917 -1.835", "H -3.091 -2.360 -0.625", "H -1.259 -0.156 1.134", "H -1.990 2.162 -1.119"], "saddle 3": ["O -2.654 -1.520 -1.994", "Si -2.541 0.126 -1.836", "Si 0.398 1.187 0.730", "Ge -0.068 -0.435 2.446", "Ge 2.799 1.108 0.643", "Ge -0.034 3.269 1.849", "O -1.034 0.705 -1.970", "O 1.026 -0.711 -2.850", "O 1.274 -2.432 -0.758", "O -1.321 -2.948 -0.115", "H 0.212 -0.186 -2.595", "H -3.425 0.649 -2.912", "H -3.099 0.515 -0.507", "H 0.789 -1.719 2.294", "H 0.185 0.072 3.892", "H -1.545 -0.916 2.421", "H 3.313 -0.303 0.252", "H 3.390 2.081 -0.411", "H 3.505 1.456 1.981", "H 0.346 4.497 0.980", "H 0.732 3.441 3.188", "H -1.537 3.447 2.195", "H -1.519 -2.579 0.759", "H 0.788 -1.171 -3.669", "H 1.783 -1.952 -0.086", "H -0.434 0.929 -0.821", "H 1.222 -1.808 -1.529", "H -2.186 -2.061 -1.304", "H -0.363 -2.742 -0.273"], "the products' complex": ["O -2.601 -0.205 1.419", "Si -2.522 1.303 0.713", "Si 1.309 -0.124 0.304", "Ge 2.201 -2.025 -0.833", "Ge 2.781 1.749 0.147", "Ge 0.902 -0.687 2.589", "O -2.518 1.292 -0.887", "O -1.760 -2.398 -0.028", "O -1.949 -0.855 -2.249", "O -0.671 2.729 -2.128", "H 0.036 0.243 -0.358", "H -3.707 2.007 1.295", "H -1.309 1.992 1.260", "H 1.261 -3.241 -0.677", "H 3.579 -2.415 -0.258", "H 2.373 -1.749 -2.343", "H 2.972 2.176 -1.325", "H 4.169 1.409 0.730", "H 2.219 2.958 0.925", "H 0.245 0.479 3.356", "H -0.009 -1.926 2.710", "H 2.242 -1.016 3.283", "H -2.161 -0.008 -1.729", "H -1.758 -1.921 -0.900", "H -1.085 -0.692 -2.655", "H 0.181 2.466 -1.752", "H -0.862 -2.746 0.074", "H -2.207 -0.976 0.946", "H -1.352 2.182 -1.630"]}, "run_times": ["search by a learned potential (OrbMol-v2) plus a model of solvation (29 atoms): 949 s on 32 vCPUs (AMD EPYC).", "convergence of saddles, with the descents to their ends, by B3LYP-D4 in C-PCM water, in PySCF, 4 runs (29 atoms): 1,038 to 2,447 s each on 16 vCPUs (AMD EPYC, Intel Xeon).", "relaxation of the lowest candidates by B3LYP-D4 in C-PCM water, in PySCF, 5 runs (29 atoms): 263 to 1,016 s each on 16 vCPUs (AMD EPYC, Intel Xeon).", "vibrations by B3LYP-D4 in C-PCM water, in PySCF, 7 runs (29 atoms): 624 to 1,043 s each on 32 vCPUs (AMD EPYC, Intel Xeon).", "def2-TZVPD single points in PySCF, in four functionals in SMD water, and in ωB97M-V also in C-PCM and a vacuum, 8 runs (29 atoms): 562 to 803 s each on 8 vCPUs (AMD EPYC, Intel Xeon).", "search by a learned potential (OrbMol-v2) plus a model of solvation, 3 runs (11 to 18 atoms): 29 to 298 s each on 16 vCPUs (AMD EPYC, Intel Xeon).", "relaxation of the lowest candidates by B3LYP-D4 in C-PCM water, in PySCF (18 atoms): 210 s on 8 vCPUs (Intel Xeon).", "vibrations by B3LYP-D4 in C-PCM water, in PySCF, 2 runs (14 to 18 atoms): 179 to 345 s each on 16 vCPUs (AMD EPYC).", "relaxation of the lowest candidates by B3LYP-D4 in C-PCM water, in PySCF, 4 runs (3 to 14 atoms): 17 to 132 s each on 4 vCPUs (AMD EPYC).", "vibrations by B3LYP-D4 in C-PCM water, in PySCF, 3 runs (3 to 11 atoms): 7 to 101 s each on 4 vCPUs (AMD EPYC).", "search by a learned potential (OrbMol-v2) plus a model of solvation, 2 runs (3 to 7 atoms): 10 to 135 s each on 4 vCPUs (AMD EPYC).", "def2-TZVPD single points in PySCF, in four functionals in SMD water, and in ωB97M-V also in C-PCM and a vacuum, 5 runs (3 to 18 atoms): 18 to 438 s each on 4 vCPUs (AMD EPYC, Intel Xeon)."]}